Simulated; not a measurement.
{"formula": "Mg8Pd2Sn", "space_group": "C2/m", "property": "Mössbauer parameters", "of": {"nucleus": "119Sn"}, "method": {"name": "r²SCAN", "program": "dft", "known_error": "In our tests its isomer shifts missed 27 measured ones by 0.12 mm/s on average, and its splittings were typically a quarter off, and too large for tin(II)."}, "notes": ["The parameters are for atoms at rest. Velocities are for the γ ray of 23.87 keV. The splitting has the sign of eQVzz, for the excited level's tabulated quadrupole moment Q of −132 mb (Stone, IAEA, INDC(NDS)-0833, 2021).", "The isomer shift is against CaSnO₃ or SnO₂, from the density at the nucleus by a straight line that is fitted to the measured shifts of 27 sites. How well it ranks similar crystals hasn't been tested.", "Spin–orbit coupling is left out, which can move the gradients at and beside Sn. In our tests it moved some heavy elements' by next to nothing, and Bi's in Bi₂Se₃ by over half."], "caution": "The crystal's structure or ground state is in some doubt; see the notes after the results.", "values": {"sites": {"Sn": {"isomer_shift_mm_per_s": 2.1, "quadrupole_splitting_mm_per_s": -0.62, "Vzz_1e21_V_per_m2": 7.49, "asymmetry": 0.05, "Vzz_axis": "at 90° to its shortest bond (to Mg)"}}}, "structure": {"cell": {"a": 8.213, "b": 11.978, "c": 4.889, "beta": 103.17}, "sites": [["Mg", "4g", 0, 0.2514, 0], ["Mg", "4i", 0.3791, 0, 0.1888], ["Mg", "8j", 0.1928, 0.1344, 0.5777], ["Pd", "4h", 0, 0.3218, 0.5], ["Sn", "2a", 0, 0, 0]], "relaxed_in": "r²SCAN", "starting_structure": "a calculated one from the Alexandria database"}, "ground_state": {"method": "r²SCAN", "program": "dft", "energy_above_hull_meV_per_atom": 78, "magnetic_order": "none"}, "notes_on_the_results": {"notes": ["By Löwdin's projections, Sn's valence shell holds 1.82 s and 4.28 p electrons, of which the p orbital along the axis of Vzz holds 1.40 electrons, and the two across it 1.44 each on average. These counts move charge from anions to cations, so they compare only between sites with like neighbours, and to about 0.03 electron. In our tests an imbalance of under 0.2 electron followed the gradient poorly. In a few test crystals an s electron was worth about +3.6 mm/s of shift, and a p electron −0.4.", "The remaining notes are on the crystal's structure and ground state.", "Another structure of this formula, one from Alexandria in space group Imm2, lies 18 meV per atom below the crystal."]}, "run_times": {"this_property": ["r²SCAN single point with electric field gradients, 2 runs (11 atoms): 21 s (441 k-points) and 34 s (896 k-points) on 16 vCPUs (Intel Xeon).", "r²SCAN single point (11 atoms, 441 k-points): 27 s on 16 vCPUs (Intel Xeon).", "Together these used 22 vCPU-minutes."]}}